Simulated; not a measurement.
{"formula": "Sc3MgRu2", "space_group": "P4/mmm", "property": "surface energy and work function", "of": {"face": "(1 0 0)", "terminations": ["3 Sc, with MgRu2 at 1.62 Å beneath it as cut", "MgRu2, with 3 Sc at 1.62 Å beneath it as cut"]}, "method": {"name": "r²SCAN on a slab", "program": "dft", "known_error": "In our r²SCAN tests, work functions were 0.2 eV too low on average and up to 0.7 (37 faces of 16 crystals), and five elements' mean surface energies within 21% of measurement; compounds' are untested."}, "notes": ["The surface stress is rough: in our test on one face of a metal, it went from 0.8 to 1.9 N/m with the mesh and the thickness.", "The cut breaks 22.9 Sc–Ru (2.70 to 2.82 Å), 11.4 Sc–Mg (3.26 Å), 8.6 Sc–Sc (3.24 Å) and 2.9 Mg–Mg (3.24 Å) bonds per nm², for the two new faces together.", "The slab's two sides differ, so its energy and stress are their means, and any pair of numbers is in the order of the terminations.", "The slab is bare and stoichiometric. A learned potential (PET-OMat) chose its cut and starting positions, from which r²SCAN relaxed it, with its middle held. A reconstruction may have been missed, and no other thickness was tried."], "structure": {"cell": {"a": 3.243, "c": 10.778}, "sites": [["Sc", "1a", 0, 0, 0], ["Sc", "2g", 0, 0, 0.2852], ["Mg", "1d", 0.5, 0.5, 0.5], ["Ru", "2h", 0.5, 0.5, 0.1528]], "relaxed_in": "r²SCAN", "starting_structure": "a calculated one from the Materials Project", "slab": {"atoms": 30, "thickness_A": 16.2, "surface_cell": {"a": 3.24, "b": 10.78, "gamma": 90.0}}}, "values": {"mean_surface_energy_J_per_m2": 1.92, "work_function_eV": [2.91, 3.86], "mean_tensile_surface_stress_averaged_over_directions_N_per_m": 1.1, "outer_atoms_move_out_from_slab_middle_A": [{"Sc": -0.13}, {"Mg": 0.11, "Ru": -0.27}]}, "ground_state": {"method": "r²SCAN", "program": "dft", "energy_above_hull_meV_per_atom": 0, "magnetic_order": "none"}, "notes_on_the_results": {"notes": ["Another cut of this face gives 1.66 J/m².", "Another cut of this face gives 1.84 J/m²."]}, "run_times": {"this_property": ["The learned potential PET-OMat, first guess at the structure, which DFT may not use (6 atoms): 10 s on 4 vCPUs (AMD EPYC).", "The learned potential PET-OMat, screening and relaxations of candidate slabs, 3 runs (at most 112 atoms): from 75 s (1 face) to 4.0 min (14 faces) on 16 vCPUs, summing to 6.6 min.", "r²SCAN relaxation in a fixed cell, 5 runs (cell with vacuum): from 7 s (6 atoms, 144 k-points, 5 steps) to 11 min (60 atoms, 24 k-points, 15 steps) on 16 vCPUs (AMD EPYC), summing to 17 min.", "r²SCAN single point, 4 runs (6 atoms): from 11 s (2,023 k-points) to 38 s (1,785 k-points) on 4 vCPUs, summing to 93 s.", "r²SCAN single point, 5 runs: from 16 s (12 atoms, 1,020 k-points) to 2.9 min (60 atoms, 51 k-points, cell with vacuum) on 16 vCPUs (AMD EPYC), summing to 7.1 min.", "Together these used 8.4 vCPU-hours.", "These runs were for 5 cuts of its faces together."]}}